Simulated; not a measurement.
{"material": "amorphous Lu₁O₁.₂₉N₀.₁₄ on 4H-SiC", "family": "amorphous insulators on GaN and silicon carbide", "design": {"channel": "4H-SiC", "host": "Lu", "guest": null, "share": 0.5, "nitrogen": 0.1}, "what": "one periodic stack of amorphous Lu₁O₁.₂₉N₀.₁₄ and 4H-SiC(0001), with two interfaces", "formula": "Lu39C120H24N7O60Si120", "method": "Quenched from the melt with the learned potential PET-MAD, and partly relaxed in r²SCAN with the channel's inner planes held. The barriers use this stack's line-up, HSE06 edges for the channel, and dielectric-dependent PBE0 edges for the vibrating glass. The channel is two mirrored halves, whose backs are capped with hydrogen and face each other across a gap.", "check_against_measurements": {"summary": "Barriers for holes were compared with 18 photoemission values from three groups, mostly of simple oxides on GaN. A change of insulator within one group's values was 0.63 eV off, against 1.03 eV for predicting no change, but among the metal oxides alone it was hardly better than predicting no change. Barriers for electrons failed the same check (1.6 eV off, no better than no change), and oxynitrides, the interface's own dipole and the other properties are unchecked.", "properties": {"barrier for holes": {"bar": "missed, with an error in a change of 0.63 eV, where 0.5 was allowed and predicting no change gives 1.03", "least_change_taken_as_resolved": "0.65 eV"}}, "failed": {"barrier for electrons": "an error in a change of 1.63 eV, against a bar of 0.50 and 1.60 for predicting no change"}}, "known_limit": "Against 12 measured cases on GaN and SiC, ten of this method's conduction edges were within about 0.8 eV, as often high as low. MgO's was about 3 eV too low, and that of an oxide of Al and Ti 1.5 eV too high. So a change in the barrier for electrons between insulators was no better than predicting none.", "caveats": ["By our own rule, a cell is partly crystallised if its cations' strongest Bragg peak is over half a perfect crystal's. Glassy ones have 0.15 to 0.4 of it, and some lie between.", "The hybrid's gaps of these glasses can miss those of real films by about 2 eV either way. Silica's is 9.9 eV against a measured 8.9 (Afanas'ev and Stesmans, 2000), and MgO's barriers on GaN are 2.3 eV for holes and 0.1 for electrons, against a measured 1.2 and 2.8 (Supardan and colleagues, 2019)."], "quench_ps": 13.8, "partly_crystallised": false, "strongest_bragg_peak_of_the_cations": 0.27, "barriers_ev": {"electrons": -0.326, "holes": 1.359}, "r2scan_gap_at_one_k_point_ev": 2.45, "largest_force_left_ev_angstrom": 0.076, "structure_from_learned_potential": {"lattice_angstrom": [[9.228, 5.328, 0.0], [-9.228, 5.328, 0.0], [0.0, 0.0, 44.821]], "sites_fractional": [["Si", 0.0009, 0.5039, 0.6136], ["Si", 0.1649, 0.8389, 0.6115], ["Si", 0.0078, 0.0106, 0.6114], ["Si", 0.1715, 0.3397, 0.6122], ["Si", 0.3361, 0.6707, 0.6109], ["Si", 0.3391, 0.1711, 0.6111], ["Si", 0.5024, 0.501, 0.6118], ["Si", 0.68, 0.8327, 0.6111], ["Si", 0.5011, 0.0001, 0.6111], ["Si", 0.6674, 0.3315, 0.6117], ["Si", 0.8296, 0.6602, 0.6099], ["Si", 0.8351, 0.1677, 0.6124], ["C", 0.1678, 0.671, 0.598], ["C", 0.3349, 0.0017, 0.5975], ["C", 0.1731, 0.1736, 0.5975], ["C", 0.3356, 0.5032, 0.5975], ["C", 0.5078, 0.8354, 0.5984], ["C", 0.5036, 0.3353, 0.5972], ["C", 0.6673, 0.6646, 0.5963], ["C", 0.8392, 0.0048, 0.5973], ["C", 0.6682, 0.166, 0.5976], ["C", 0.8341, 0.4973, 0.5971], ["C", 0.9971, 0.8357, 0.598], ["C", 0.0022, 0.336, 0.5988], ["Si", 0.1664, 0.6672, 0.5557], ["Si", 0.3336, 0.0002, 0.5552], ["Si", 0.1677, 0.1681, 0.5553], ["Si", 0.3333, 0.5002, 0.5554], ["Si", 0.5016, 0.8337, 0.5556], ["Si", 0.5007, 0.3338, 0.5553], ["Si", 0.6664, 0.6661, 0.5548], ["Si", 0.8344, 0.001, 0.5552], ["Si", 0.667, 0.1666, 0.5554], ["Si", 0.8334, 0.4992, 0.5552], ["Si", 0.9992, 0.8338, 0.5554], ["Si", 0.0003, 0.3339, 0.556], ["C", 0.1667, 0.5, 0.5413], ["C", 0.3333, 0.8333, 0.5413], ["C", 0.1667, 1.0, 0.5413], ["C", 0.3333, 0.3333, 0.5413], ["C", 0.5, 0.6667, 0.5413], ["C", 0.5, 0.1667, 0.5413], ["C", 0.6667, 0.5, 0.5413], ["C", 0.8333, 0.8333, 0.5413], ["C", 0.6667, 1.0, 0.5413], ["C", 0.8333, 0.3333, 0.5413], ["C", 0.0, 0.6667, 0.5413], ["C", 0.0, 0.1667, 0.5413], ["Si", 0.1667, 0.5, 0.4991], ["Si", 0.3333, 0.8333, 0.4991], ["Si", 0.1667, 1.0, 0.4991], ["Si", 0.3333, 0.3333, 0.4991], ["Si", 0.5, 0.6667, 0.4991], ["Si", 0.5, 0.1667, 0.4991], ["Si", 0.6667, 0.5, 0.4991], ["Si", 0.8333, 0.8333, 0.4991], ["Si", 0.6667, 1.0, 0.4991], ["Si", 0.8333, 0.3333, 0.4991], ["Si", 0.0, 0.6667, 0.4991], ["Si", 0.0, 0.1667, 0.4991], ["C", 0.1667, 0.6667, 0.485], ["C", 0.3333, 0.0, 0.485], ["C", 0.1667, 0.1667, 0.485], ["C", 0.3333, 0.5, 0.485], ["C", 0.5, 0.8333, 0.485], ["C", 0.5, 0.3333, 0.485], ["C", 0.6667, 0.6667, 0.485], ["C", 0.8333, 0.0, 0.485], ["C", 0.6667, 0.1667, 0.485], ["C", 0.8333, 0.5, 0.485], ["C", 0.0, 0.8333, 0.485], ["C", 0.0, 0.3333, 0.485], ["Si", 0.1667, 0.6667, 0.4429], ["Si", 0.3333, 0.0, 0.4429], ["Si", 0.1667, 0.1667, 0.4429], ["Si", 0.3333, 0.5, 0.4429], ["Si", 0.5, 0.8333, 0.4429], ["Si", 0.5, 0.3333, 0.4429], ["Si", 0.6667, 0.6667, 0.4429], ["Si", 0.8333, 0.0, 0.4429], ["Si", 0.6667, 0.1667, 0.4429], ["Si", 0.8333, 0.5, 0.4429], ["Si", 0.0, 0.8333, 0.4429], ["Si", 0.0, 0.3333, 0.4429], ["C", 1.0, 0.5, 0.429], ["C", 0.1667, 0.8333, 0.429], ["C", 0.0, 0.0, 0.429], ["C", 0.1667, 0.3333, 0.429], ["C", 0.3333, 0.6667, 0.429], ["C", 0.3333, 0.1667, 0.429], ["C", 0.5, 0.5, 0.429], ["C", 0.6667, 0.8333, 0.429], ["C", 0.5, 1.0, 0.429], ["C", 0.6667, 0.3333, 0.429], ["C", 0.8333, 0.6667, 0.429], ["C", 0.8333, 0.1667, 0.429], ["Si", 1.0, 0.5, 0.3867], ["Si", 0.1667, 0.8333, 0.3867], ["Si", 0.0, 0.0, 0.3867], ["Si", 0.1667, 0.3333, 0.3867], ["Si", 0.3333, 0.6667, 0.3867], ["Si", 0.3333, 0.1667, 0.3867], ["Si", 0.5, 0.5, 0.3867], ["Si", 0.6667, 0.8333, 0.3867], ["Si", 0.5, 1.0, 0.3867], ["Si", 0.6667, 0.3333, 0.3867], ["Si", 0.8333, 0.6667, 0.3867], ["Si", 0.8333, 0.1667, 0.3867], ["C", 0.1667, 0.6667, 0.3726], ["C", 0.3333, 0.0, 0.3726], ["C", 0.1667, 0.1667, 0.3726], ["C", 0.3333, 0.5, 0.3726], ["C", 0.5, 0.8333, 0.3726], ["C", 0.5, 0.3333, 0.3726], ["C", 0.6667, 0.6667, 0.3726], ["C", 0.8333, 0.0, 0.3726], ["C", 0.6667, 0.1667, 0.3726], ["C", 0.8333, 0.5, 0.3726], ["C", 0.0, 0.8333, 0.3726], ["C", 0.0, 0.3333, 0.3726], ["H", 0.1667, 0.6667, 0.3488], ["H", 0.3333, 0.0, 0.3488], ["H", 0.1667, 0.1667, 0.3488], ["H", 0.3333, 0.5, 0.3488], ["H", 0.5, 0.8333, 0.3488], ["H", 0.5, 0.3333, 0.3488], ["H", 0.6667, 0.6667, 0.3488], ["H", 0.8333, 0.0, 0.3488], ["H", 0.6667, 0.1667, 0.3488], ["H", 0.8333, 0.5, 0.3488], ["H", 0.0, 0.8333, 0.3488], ["H", 0.0, 0.3333, 0.3488], ["Si", 0.9965, 0.4984, 0.0007], ["Si", 0.165, 0.8322, 0.0016], ["Si", 0.9958, 0.0001, 0.9981], ["Si", 0.1593, 0.3325, 0.0009], ["Si", 0.3281, 0.6645, 0.9988], ["Si", 0.3305, 0.1704, 0.001], ["Si", 0.494, 0.498, 0.0011], ["Si", 0.66, 0.8276, 0.9995], ["Si", 0.4972, 0.0044, 0.9996], ["Si", 0.6625, 0.3385, 0.0011], ["Si", 0.8351, 0.6677, 0.0005], ["Si", 0.8244, 0.1658, 0.997], ["C", 0.1636, 0.6651, 0.0143], ["C", 0.3306, 0.0016, 0.014], ["C", 0.1611, 0.1655, 0.0138], ["C", 0.3283, 0.4998, 0.0142], ["C", 0.4956, 0.8341, 0.0129], ["C", 0.4955, 0.3338, 0.0153], ["C", 0.6651, 0.6642, 0.0139], ["C", 0.8289, 0.9992, 0.0122], ["C", 0.6625, 0.169, 0.0136], ["C", 0.8324, 0.5013, 0.0146], ["C", 0.999, 0.836, 0.0138], ["C", 0.9924, 0.3304, 0.0139], ["Si", 0.1664, 0.6661, 0.0564], ["Si", 0.3333, 0.0004, 0.0563], ["Si", 0.1652, 0.1661, 0.0561], ["Si", 0.3324, 0.5002, 0.0562], ["Si", 0.4993, 0.8337, 0.0556], ["Si", 0.4992, 0.3333, 0.0568], ["Si", 0.6667, 0.6663, 0.0561], ["Si", 0.8329, 0.0003, 0.0552], ["Si", 0.6663, 0.1668, 0.0559], ["Si", 0.8333, 0.5002, 0.0565], ["Si", 0.9997, 0.8342, 0.0562], ["Si", 0.9981, 0.3323, 0.056], ["C", 0.1667, 0.5, 0.0701], ["C", 0.3333, 0.8333, 0.0701], ["C", 0.1667, 1.0, 0.0701], ["C", 0.3333, 0.3333, 0.0701], ["C", 0.5, 0.6667, 0.0701], ["C", 0.5, 0.1667, 0.0701], ["C", 0.6667, 0.5, 0.0701], ["C", 0.8333, 0.8333, 0.0701], ["C", 0.6667, 1.0, 0.0701], ["C", 0.8333, 0.3333, 0.0701], ["C", 0.0, 0.6667, 0.0701], ["C", 0.0, 0.1667, 0.0701], ["Si", 0.1667, 0.5, 0.1124], ["Si", 0.3333, 0.8333, 0.1124], ["Si", 0.1667, 1.0, 0.1124], ["Si", 0.3333, 0.3333, 0.1124], ["Si", 0.5, 0.6667, 0.1124], ["Si", 0.5, 0.1667, 0.1124], ["Si", 0.6667, 0.5, 0.1124], ["Si", 0.8333, 0.8333, 0.1124], ["Si", 0.6667, 1.0, 0.1124], ["Si", 0.8333, 0.3333, 0.1124], ["Si", 0.0, 0.6667, 0.1124], ["Si", 0.0, 0.1667, 0.1124], ["C", 0.1667, 0.6667, 0.1264], ["C", 0.3333, 0.0, 0.1264], ["C", 0.1667, 0.1667, 0.1264], ["C", 0.3333, 0.5, 0.1264], ["C", 0.5, 0.8333, 0.1264], ["C", 0.5, 0.3333, 0.1264], ["C", 0.6667, 0.6667, 0.1264], ["C", 0.8333, 0.0, 0.1264], ["C", 0.6667, 0.1667, 0.1264], ["C", 0.8333, 0.5, 0.1264], ["C", 0.0, 0.8333, 0.1264], ["C", 0.0, 0.3333, 0.1264], ["Si", 0.1667, 0.6667, 0.1685], ["Si", 0.3333, 0.0, 0.1685], ["Si", 0.1667, 0.1667, 0.1685], ["Si", 0.3333, 0.5, 0.1685], ["Si", 0.5, 0.8333, 0.1685], ["Si", 0.5, 0.3333, 0.1685], ["Si", 0.6667, 0.6667, 0.1685], ["Si", 0.8333, 0.0, 0.1685], ["Si", 0.6667, 0.1667, 0.1685], ["Si", 0.8333, 0.5, 0.1685], ["Si", 0.0, 0.8333, 0.1685], ["Si", 0.0, 0.3333, 0.1685], ["C", 1.0, 0.5, 0.1825], ["C", 0.1667, 0.8333, 0.1825], ["C", 0.0, 0.0, 0.1825], ["C", 0.1667, 0.3333, 0.1825], ["C", 0.3333, 0.6667, 0.1825], ["C", 0.3333, 0.1667, 0.1825], ["C", 0.5, 0.5, 0.1825], ["C", 0.6667, 0.8333, 0.1825], ["C", 0.5, 1.0, 0.1825], ["C", 0.6667, 0.3333, 0.1825], ["C", 0.8333, 0.6667, 0.1825], ["C", 0.8333, 0.1667, 0.1825], ["Si", 1.0, 0.5, 0.2247], ["Si", 0.1667, 0.8333, 0.2247], ["Si", 0.0, 0.0, 0.2247], ["Si", 0.1667, 0.3333, 0.2247], ["Si", 0.3333, 0.6667, 0.2247], ["Si", 0.3333, 0.1667, 0.2247], ["Si", 0.5, 0.5, 0.2247], ["Si", 0.6667, 0.8333, 0.2247], ["Si", 0.5, 1.0, 0.2247], ["Si", 0.6667, 0.3333, 0.2247], ["Si", 0.8333, 0.6667, 0.2247], ["Si", 0.8333, 0.1667, 0.2247], ["C", 0.1667, 0.6667, 0.2388], ["C", 0.3333, 0.0, 0.2388], ["C", 0.1667, 0.1667, 0.2388], ["C", 0.3333, 0.5, 0.2388], ["C", 0.5, 0.8333, 0.2388], ["C", 0.5, 0.3333, 0.2388], ["C", 0.6667, 0.6667, 0.2388], ["C", 0.8333, 0.0, 0.2388], ["C", 0.6667, 0.1667, 0.2388], ["C", 0.8333, 0.5, 0.2388], ["C", 0.0, 0.8333, 0.2388], ["C", 0.0, 0.3333, 0.2388], ["H", 0.1667, 0.6667, 0.2626], ["H", 0.3333, 0.0, 0.2626], ["H", 0.1667, 0.1667, 0.2626], ["H", 0.3333, 0.5, 0.2626], ["H", 0.5, 0.8333, 0.2626], ["H", 0.5, 0.3333, 0.2626], ["H", 0.6667, 0.6667, 0.2626], ["H", 0.8333, 0.0, 0.2626], ["H", 0.6667, 0.1667, 0.2626], ["H", 0.8333, 0.5, 0.2626], ["H", 0.0, 0.8333, 0.2626], ["H", 0.0, 0.3333, 0.2626], ["O", 0.9968, 0.7064, 0.6981], ["O", 0.6595, 0.5467, 0.8585], ["Lu", 0.1603, 0.6603, 0.8707], ["Lu", 0.1926, 0.3757, 0.7401], ["O", 0.5225, 0.1852, 0.7659], ["Lu", 0.8516, 0.8021, 0.8594], ["O", 0.1499, 0.3311, 0.9644], ["O", 0.704, 0.3592, 0.8203], ["O", 0.7684, 0.7662, 0.9066], ["O", 0.0034, 0.5079, 0.9007], ["O", 0.2977, 0.102, 0.7088], ["Lu", 0.2559, 0.528, 0.8141], ["O", 0.3035, 0.3149, 0.7735], ["O", 0.8306, 0.1588, 0.6494], ["Lu", 0.4896, 0.1553, 0.6794], ["O", 0.9989, 0.5007, 0.9637], ["O", 0.7156, 0.8347, 0.6471], ["O", 0.6608, 0.3194, 0.6483], ["O", 0.226, 0.9597, 0.8183], ["O", 0.0458, 0.0266, 0.858], ["Lu", 0.7184, 0.2533, 0.7389], ["Lu", 0.8818, 0.0542, 0.742], ["O", 0.2946, 0.1726, 0.9035], ["Lu", 0.8062, 0.7348, 0.759], ["Lu", 0.6654, 0.5715, 0.935], ["O", 0.8545, 0.1291, 0.901], ["N", 0.8108, 0.7464, 0.809], ["O", 0.4894, 0.6252, 0.8112], ["Lu", 0.7893, 0.9551, 0.9328], ["O", 0.6168, 0.3384, 0.7077], ["Lu", 0.1861, 0.0063, 0.9371], ["O", 0.9018, 0.4103, 0.7133], ["O", 0.5026, 0.5031, 0.6476], ["O", 0.4897, 0.0171, 0.9621], ["O", 0.8144, 0.6424, 0.6464], ["Lu", 0.0783, 0.6006, 0.7379], ["Lu", 0.6224, 0.5228, 0.8105], ["O", 0.3465, 0.1755, 0.6478], ["O", 0.1537, 0.3425, 0.9028], ["O", 0.696, 0.872, 0.8545], ["Lu", 0.9219, 0.8313, 0.6712], ["O", 0.5777, 0.0048, 0.8225], ["Lu", 0.5044, 0.3322, 0.8797], ["Lu", 0.832, 0.4676, 0.8644], ["O", 0.1934, 0.5364, 0.7682], ["N", 0.0064, 0.7253, 0.7624], ["Lu", 0.9102, 0.3362, 0.8098], ["Lu", 0.3097, 0.3484, 0.9336], ["Lu", 0.5032, 0.1465, 0.8112], ["Lu", 0.0264, 0.2166, 0.8679], ["Lu", 0.6435, 0.8449, 0.8082], ["Lu", 0.0094, 0.6576, 0.934], ["Lu", 0.203, 0.1915, 0.6794], ["Lu", 0.4908, 0.863, 0.7348], ["Lu", 0.3841, 0.8354, 0.9336], ["O", 0.6381, 0.5195, 0.7618], ["Lu", 0.3972, 0.5617, 0.6787], ["N", 0.8098, 0.1646, 0.9588], ["Lu", 0.0347, 0.7435, 0.8095], ["O", 0.6483, 0.8054, 0.9637], ["O", 0.1036, 0.2956, 0.8218], ["O", 0.1685, 0.8299, 0.9645], ["O", 0.5474, 0.1494, 0.8882], ["O", 0.042, 0.2054, 0.71], ["O", 0.3345, 0.6332, 0.8597], ["O", 0.6561, 0.3566, 0.9651], ["O", 0.5005, 0.9998, 0.6483], ["O", 0.0275, 0.0307, 0.6484], ["O", 0.9033, 0.8854, 0.7165], ["Lu", 0.6489, 0.9597, 0.672], ["O", 0.1886, 0.5224, 0.7026], ["O", 0.1536, 0.851, 0.6478], ["O", 0.3829, 0.2257, 0.8395], ["O", 0.5252, 0.7646, 0.6997], ["O", 0.9984, 0.996, 0.9602], ["O", 0.8526, 0.6694, 0.9635], ["O", 0.1784, 0.3463, 0.6498], ["O", 0.7134, 0.4258, 0.9079], ["O", 0.4842, 0.4895, 0.9647], ["O", 0.8502, 0.2577, 0.8534], ["Lu", 0.9974, 0.338, 0.6778], ["O", 0.6816, 0.8727, 0.761], ["Lu", 0.1806, 0.7044, 0.6747], ["Lu", 0.4668, 0.3295, 0.7416], ["N", 0.6387, 0.0631, 0.7128], ["O", 0.0433, 0.0328, 0.7666], ["O", 0.4779, 0.4922, 0.9049], ["O", 0.3369, 0.6782, 0.6475], ["Lu", 0.664, 0.0516, 0.8691], ["Lu", 0.8066, 0.4885, 0.6789], ["Lu", 0.1743, 0.1474, 0.8041], ["O", 0.3495, 0.3861, 0.7093], ["O", 0.319, 0.663, 0.9625], ["O", 0.8754, 0.2304, 0.7667], ["N", 0.9965, 0.5087, 0.6517], ["Lu", 0.1225, 0.9109, 0.733], ["O", 0.2664, 0.8085, 0.7228], ["Lu", 0.9973, 0.336, 0.9329], ["O", 0.5595, 0.8728, 0.9059], ["Lu", 0.5333, 0.6852, 0.8792], ["Lu", 0.6464, 0.2071, 0.9347], ["Lu", 0.2361, 0.0153, 0.866], ["N", 0.0594, 0.5546, 0.8265], ["N", 0.209, 0.8453, 0.9051], ["O", 0.9826, 0.7078, 0.8611], ["O", 0.3267, 0.1782, 0.9642]]}, "structure_after_r2scan": {"lattice_angstrom": [[9.228, 5.328, 0.0], [-9.228, 5.328, 0.0], [0.0, 0.0, 44.821]], "sites_fractional": [["Si", 0.0016, 0.5017, 0.6138], ["Si", 0.1653, 0.8373, 0.6116], ["Si", 0.0081, 0.009, 0.6114], ["Si", 0.1726, 0.3378, 0.6122], ["Si", 0.3372, 0.6691, 0.611], ["Si", 0.34, 0.1698, 0.6109], ["Si", 0.503, 0.4998, 0.6117], ["Si", 0.6812, 0.8311, 0.6109], ["Si", 0.5015, 0.9985, 0.6111], ["Si", 0.6677, 0.3308, 0.6114], ["Si", 0.8296, 0.6585, 0.61], ["Si", 0.8352, 0.166, 0.6121], ["C", 0.1687, 0.6699, 0.5983], ["C", 0.3353, 0.0002, 0.5976], ["C", 0.1737, 0.1719, 0.5976], ["C", 0.3361, 0.502, 0.5975], ["C", 0.5084, 0.8342, 0.5985], ["C", 0.5039, 0.3344, 0.5971], ["C", 0.668, 0.6632, 0.5962], ["C", 0.8397, 0.0036, 0.5972], ["C", 0.6683, 0.1649, 0.5977], ["C", 0.835, 0.4964, 0.5972], ["C", 0.9977, 0.8343, 0.5981], ["C", 0.0029, 0.3342, 0.5989], ["Si", 0.1664, 0.6668, 0.5558], ["Si", 0.3337, 0.9999, 0.5553], ["Si", 0.1678, 0.1679, 0.5553], ["Si", 0.3334, 0.5, 0.5554], ["Si", 0.5019, 0.8335, 0.5556], ["Si", 0.5008, 0.3337, 0.5553], ["Si", 0.6664, 0.6657, 0.5548], ["Si", 0.8346, 0.0008, 0.5552], ["Si", 0.667, 0.1664, 0.5554], ["Si", 0.8335, 0.4989, 0.5553], ["Si", 0.9991, 0.8334, 0.5555], ["Si", 0.0004, 0.3335, 0.556], ["C", 0.1667, 0.5, 0.5413], ["C", 0.3333, 0.8333, 0.5413], ["C", 0.1667, 1.0, 0.5413], ["C", 0.3333, 0.3333, 0.5413], ["C", 0.5, 0.6667, 0.5413], ["C", 0.5, 0.1667, 0.5413], ["C", 0.6667, 0.5, 0.5413], ["C", 0.8333, 0.8333, 0.5413], ["C", 0.6667, 1.0, 0.5413], ["C", 0.8333, 0.3333, 0.5413], ["C", 0.0, 0.6667, 0.5413], ["C", 0.0, 0.1667, 0.5413], ["Si", 0.1667, 0.5, 0.4991], ["Si", 0.3333, 0.8333, 0.4991], ["Si", 0.1667, 1.0, 0.4991], ["Si", 0.3333, 0.3333, 0.4991], ["Si", 0.5, 0.6667, 0.4991], ["Si", 0.5, 0.1667, 0.4991], ["Si", 0.6667, 0.5, 0.4991], ["Si", 0.8333, 0.8333, 0.4991], ["Si", 0.6667, 1.0, 0.4991], ["Si", 0.8333, 0.3333, 0.4991], ["Si", 0.0, 0.6667, 0.4991], ["Si", 0.0, 0.1667, 0.4991], ["C", 0.1667, 0.6667, 0.485], ["C", 0.3333, 0.0, 0.485], ["C", 0.1667, 0.1667, 0.485], ["C", 0.3333, 0.5, 0.485], ["C", 0.5, 0.8333, 0.485], ["C", 0.5, 0.3333, 0.485], ["C", 0.6667, 0.6667, 0.485], ["C", 0.8333, 0.0, 0.485], ["C", 0.6667, 0.1667, 0.485], ["C", 0.8333, 0.5, 0.485], ["C", 0.0, 0.8333, 0.485], ["C", 0.0, 0.3333, 0.485], ["Si", 0.1667, 0.6667, 0.4429], ["Si", 0.3333, 0.0, 0.4429], ["Si", 0.1667, 0.1667, 0.4429], ["Si", 0.3333, 0.5, 0.4429], ["Si", 0.5, 0.8333, 0.4429], ["Si", 0.5, 0.3333, 0.4429], ["Si", 0.6667, 0.6667, 0.4429], ["Si", 0.8333, 0.0, 0.4429], ["Si", 0.6667, 0.1667, 0.4429], ["Si", 0.8333, 0.5, 0.4429], ["Si", 0.0, 0.8333, 0.4429], ["Si", 0.0, 0.3333, 0.4429], ["C", 1.0, 0.5, 0.429], ["C", 0.1667, 0.8333, 0.429], ["C", 0.0, 0.0, 0.429], ["C", 0.1667, 0.3333, 0.429], ["C", 0.3333, 0.6667, 0.429], ["C", 0.3333, 0.1667, 0.429], ["C", 0.5, 0.5, 0.429], ["C", 0.6667, 0.8333, 0.429], ["C", 0.5, 1.0, 0.429], ["C", 0.6667, 0.3333, 0.429], ["C", 0.8333, 0.6667, 0.429], ["C", 0.8333, 0.1667, 0.429], ["Si", 1.0, 0.5, 0.3867], ["Si", 0.1667, 0.8333, 0.3867], ["Si", 0.0, 0.0, 0.3867], ["Si", 0.1667, 0.3333, 0.3867], ["Si", 0.3333, 0.6667, 0.3867], ["Si", 0.3333, 0.1667, 0.3867], ["Si", 0.5, 0.5, 0.3867], ["Si", 0.6667, 0.8333, 0.3867], ["Si", 0.5, 1.0, 0.3867], ["Si", 0.6667, 0.3333, 0.3867], ["Si", 0.8333, 0.6667, 0.3867], ["Si", 0.8333, 0.1667, 0.3867], ["C", 0.1667, 0.6667, 0.3726], ["C", 0.3333, 0.0, 0.3726], ["C", 0.1667, 0.1667, 0.3726], ["C", 0.3333, 0.5, 0.3726], ["C", 0.5, 0.8333, 0.3726], ["C", 0.5, 0.3333, 0.3726], ["C", 0.6667, 0.6667, 0.3726], ["C", 0.8333, 0.0, 0.3726], ["C", 0.6667, 0.1667, 0.3726], ["C", 0.8333, 0.5, 0.3726], ["C", 0.0, 0.8333, 0.3726], ["C", 0.0, 0.3333, 0.3726], ["H", 0.1667, 0.6667, 0.3488], ["H", 0.3333, 0.0, 0.3488], ["H", 0.1667, 0.1667, 0.3488], ["H", 0.3333, 0.5, 0.3488], ["H", 0.5, 0.8333, 0.3488], ["H", 0.5, 0.3333, 0.3488], ["H", 0.6667, 0.6667, 0.3488], ["H", 0.8333, 0.0, 0.3488], ["H", 0.6667, 0.1667, 0.3488], ["H", 0.8333, 0.5, 0.3488], ["H", 0.0, 0.8333, 0.3488], ["H", 0.0, 0.3333, 0.3488], ["Si", 0.9968, 0.4968, 0.0007], ["Si", 0.1644, 0.83, 0.0017], ["Si", 0.9967, 0.9984, 0.9983], ["Si", 0.161, 0.3322, 0.0009], ["Si", 0.3281, 0.6634, 0.9989], ["Si", 0.3309, 0.1691, 0.001], ["Si", 0.4951, 0.498, 0.0007], ["Si", 0.6596, 0.8277, 0.9996], ["Si", 0.4962, 0.0019, 0.9996], ["Si", 0.6625, 0.3366, 0.0007], ["Si", 0.8352, 0.6661, 0.0005], ["Si", 0.825, 0.1637, 0.9967], ["C", 0.1635, 0.6637, 0.0144], ["C", 0.3302, 0.0002, 0.0139], ["C", 0.1619, 0.1649, 0.0137], ["C", 0.3296, 0.4992, 0.0141], ["C", 0.4952, 0.8331, 0.0131], ["C", 0.4962, 0.3331, 0.015], ["C", 0.6654, 0.6642, 0.0137], ["C", 0.8295, 0.9981, 0.0121], ["C", 0.6626, 0.1674, 0.0132], ["C", 0.832, 0.4994, 0.0145], ["C", 0.999, 0.8344, 0.0139], ["C", 0.9935, 0.3293, 0.0137], ["Si", 0.1663, 0.6658, 0.0563], ["Si", 0.3332, 0.0002, 0.0562], ["Si", 0.1653, 0.1659, 0.056], ["Si", 0.3327, 0.5001, 0.0561], ["Si", 0.499, 0.8334, 0.0557], ["Si", 0.4993, 0.3332, 0.0566], ["Si", 0.6666, 0.6661, 0.056], ["Si", 0.8331, 0.0001, 0.0551], ["Si", 0.6663, 0.1666, 0.0557], ["Si", 0.8331, 0.4997, 0.0564], ["Si", 0.9996, 0.8338, 0.0562], ["Si", 0.9982, 0.332, 0.0559], ["C", 0.1667, 0.5, 0.0701], ["C", 0.3333, 0.8333, 0.0701], ["C", 0.1667, 1.0, 0.0701], ["C", 0.3333, 0.3333, 0.0701], ["C", 0.5, 0.6667, 0.0701], ["C", 0.5, 0.1667, 0.0701], ["C", 0.6667, 0.5, 0.0701], ["C", 0.8333, 0.8333, 0.0701], ["C", 0.6667, 1.0, 0.0701], ["C", 0.8333, 0.3333, 0.0701], ["C", 0.0, 0.6667, 0.0701], ["C", 0.0, 0.1667, 0.0701], ["Si", 0.1667, 0.5, 0.1124], ["Si", 0.3333, 0.8333, 0.1124], ["Si", 0.1667, 1.0, 0.1124], ["Si", 0.3333, 0.3333, 0.1124], ["Si", 0.5, 0.6667, 0.1124], ["Si", 0.5, 0.1667, 0.1124], ["Si", 0.6667, 0.5, 0.1124], ["Si", 0.8333, 0.8333, 0.1124], ["Si", 0.6667, 1.0, 0.1124], ["Si", 0.8333, 0.3333, 0.1124], ["Si", 0.0, 0.6667, 0.1124], ["Si", 0.0, 0.1667, 0.1124], ["C", 0.1667, 0.6667, 0.1264], ["C", 0.3333, 0.0, 0.1264], ["C", 0.1667, 0.1667, 0.1264], ["C", 0.3333, 0.5, 0.1264], ["C", 0.5, 0.8333, 0.1264], ["C", 0.5, 0.3333, 0.1264], ["C", 0.6667, 0.6667, 0.1264], ["C", 0.8333, 0.0, 0.1264], ["C", 0.6667, 0.1667, 0.1264], ["C", 0.8333, 0.5, 0.1264], ["C", 0.0, 0.8333, 0.1264], ["C", 0.0, 0.3333, 0.1264], ["Si", 0.1667, 0.6667, 0.1685], ["Si", 0.3333, 0.0, 0.1685], ["Si", 0.1667, 0.1667, 0.1685], ["Si", 0.3333, 0.5, 0.1685], ["Si", 0.5, 0.8333, 0.1685], ["Si", 0.5, 0.3333, 0.1685], ["Si", 0.6667, 0.6667, 0.1685], ["Si", 0.8333, 0.0, 0.1685], ["Si", 0.6667, 0.1667, 0.1685], ["Si", 0.8333, 0.5, 0.1685], ["Si", 0.0, 0.8333, 0.1685], ["Si", 0.0, 0.3333, 0.1685], ["C", 1.0, 0.5, 0.1825], ["C", 0.1667, 0.8333, 0.1825], ["C", 0.0, 0.0, 0.1825], ["C", 0.1667, 0.3333, 0.1825], ["C", 0.3333, 0.6667, 0.1825], ["C", 0.3333, 0.1667, 0.1825], ["C", 0.5, 0.5, 0.1825], ["C", 0.6667, 0.8333, 0.1825], ["C", 0.5, 1.0, 0.1825], ["C", 0.6667, 0.3333, 0.1825], ["C", 0.8333, 0.6667, 0.1825], ["C", 0.8333, 0.1667, 0.1825], ["Si", 1.0, 0.5, 0.2247], ["Si", 0.1667, 0.8333, 0.2247], ["Si", 0.0, 0.0, 0.2247], ["Si", 0.1667, 0.3333, 0.2247], ["Si", 0.3333, 0.6667, 0.2247], ["Si", 0.3333, 0.1667, 0.2247], ["Si", 0.5, 0.5, 0.2247], ["Si", 0.6667, 0.8333, 0.2247], ["Si", 0.5, 1.0, 0.2247], ["Si", 0.6667, 0.3333, 0.2247], ["Si", 0.8333, 0.6667, 0.2247], ["Si", 0.8333, 0.1667, 0.2247], ["C", 0.1667, 0.6667, 0.2388], ["C", 0.3333, 0.0, 0.2388], ["C", 0.1667, 0.1667, 0.2388], ["C", 0.3333, 0.5, 0.2388], ["C", 0.5, 0.8333, 0.2388], ["C", 0.5, 0.3333, 0.2388], ["C", 0.6667, 0.6667, 0.2388], ["C", 0.8333, 0.0, 0.2388], ["C", 0.6667, 0.1667, 0.2388], ["C", 0.8333, 0.5, 0.2388], ["C", 0.0, 0.8333, 0.2388], ["C", 0.0, 0.3333, 0.2388], ["H", 0.1667, 0.6667, 0.2626], ["H", 0.3333, 0.0, 0.2626], ["H", 0.1667, 0.1667, 0.2626], ["H", 0.3333, 0.5, 0.2626], ["H", 0.5, 0.8333, 0.2626], ["H", 0.5, 0.3333, 0.2626], ["H", 0.6667, 0.6667, 0.2626], ["H", 0.8333, 0.0, 0.2626], ["H", 0.6667, 0.1667, 0.2626], ["H", 0.8333, 0.5, 0.2626], ["H", 0.0, 0.8333, 0.2626], ["H", 0.0, 0.3333, 0.2626], ["O", 0.0003, 0.7012, 0.6983], ["O", 0.6687, 0.5375, 0.8586], ["Lu", 0.1648, 0.6486, 0.8715], ["Lu", 0.1923, 0.3648, 0.7408], ["O", 0.5234, 0.1708, 0.7658], ["Lu", 0.8596, 0.7913, 0.8598], ["O", 0.1555, 0.3313, 0.9643], ["O", 0.7092, 0.3451, 0.8203], ["O", 0.7885, 0.7554, 0.9078], ["O", 0.0067, 0.5003, 0.9013], ["O", 0.3033, 0.0996, 0.7088], ["Lu", 0.2599, 0.5137, 0.8142], ["O", 0.3103, 0.3115, 0.7745], ["O", 0.83, 0.1559, 0.6492], ["Lu", 0.4942, 0.1556, 0.6783], ["O", 0.9991, 0.4961, 0.9637], ["O", 0.7195, 0.8324, 0.6469], ["O", 0.662, 0.3194, 0.6482], ["O", 0.2429, 0.9506, 0.8185], ["O", 0.0547, 0.0158, 0.857], ["Lu", 0.7255, 0.2474, 0.7392], ["Lu", 0.8866, 0.0452, 0.7417], ["O", 0.2985, 0.1643, 0.9028], ["Lu", 0.8102, 0.7219, 0.7587], ["Lu", 0.6691, 0.5527, 0.9347], ["O", 0.8576, 0.1138, 0.901], ["N", 0.8163, 0.7357, 0.8087], ["O", 0.4964, 0.6124, 0.814], ["Lu", 0.7963, 0.9417, 0.9329], ["O", 0.6218, 0.3314, 0.7081], ["Lu", 0.1895, 0.0002, 0.9374], ["O", 0.9063, 0.4061, 0.7134], ["O", 0.5025, 0.5007, 0.6475], ["O", 0.4886, 0.0119, 0.9619], ["O", 0.8165, 0.6396, 0.6466], ["Lu", 0.0864, 0.5945, 0.7382], ["Lu", 0.6278, 0.5081, 0.8107], ["O", 0.3483, 0.173, 0.6476], ["O", 0.1561, 0.3336, 0.9032], ["O", 0.7042, 0.8604, 0.8545], ["Lu", 0.9285, 0.8285, 0.6707], ["O", 0.5905, 0.9953, 0.8217], ["Lu", 0.5077, 0.3178, 0.8791], ["Lu", 0.8383, 0.4569, 0.8641], ["O", 0.2083, 0.5355, 0.7682], ["N", 0.0144, 0.72, 0.7627], ["Lu", 0.9145, 0.3252, 0.81], ["Lu", 0.3137, 0.3417, 0.9337], ["Lu", 0.5058, 0.1297, 0.8111], ["Lu", 0.0309, 0.2035, 0.8687], ["Lu", 0.6526, 0.8295, 0.8082], ["Lu", 0.0131, 0.6549, 0.9344], ["Lu", 0.2051, 0.1875, 0.6791], ["Lu", 0.4996, 0.8591, 0.7348], ["Lu", 0.3942, 0.8301, 0.9331], ["O", 0.6427, 0.506, 0.762], ["Lu", 0.3967, 0.5562, 0.6789], ["N", 0.8117, 0.1598, 0.9583], ["Lu", 0.045, 0.7355, 0.8095], ["O", 0.6452, 0.8105, 0.9637], ["O", 0.1076, 0.2827, 0.8223], ["O", 0.1673, 0.8255, 0.9647], ["O", 0.5427, 0.1283, 0.8873], ["O", 0.0433, 0.1975, 0.7096], ["O", 0.3335, 0.6147, 0.8598], ["O", 0.657, 0.3513, 0.9643], ["O", 0.5008, 0.996, 0.6486], ["O", 0.0288, 0.0291, 0.6485], ["O", 0.9097, 0.879, 0.7166], ["Lu", 0.6521, 0.9559, 0.6714], ["O", 0.1911, 0.5163, 0.7026], ["O", 0.1521, 0.8468, 0.648], ["O", 0.3919, 0.2212, 0.8381], ["O", 0.5275, 0.7591, 0.6993], ["O", 0.0012, 0.9925, 0.9604], ["O", 0.8525, 0.6652, 0.9637], ["O", 0.1808, 0.343, 0.6498], ["O", 0.7133, 0.4058, 0.907], ["O", 0.4888, 0.4897, 0.9642], ["O", 0.8561, 0.2465, 0.8537], ["Lu", 0.998, 0.3313, 0.6777], ["O", 0.6858, 0.86, 0.7607], ["Lu", 0.1834, 0.7011, 0.6746], ["Lu", 0.467, 0.3167, 0.7417], ["N", 0.6537, 0.0579, 0.7135], ["O", 0.0543, 0.0303, 0.7666], ["O", 0.4831, 0.4807, 0.9042], ["O", 0.3388, 0.6752, 0.6476], ["Lu", 0.6689, 0.0378, 0.869], ["Lu", 0.8116, 0.4863, 0.6791], ["Lu", 0.1835, 0.14, 0.8049], ["O", 0.352, 0.3805, 0.7099], ["O", 0.3197, 0.6606, 0.9625], ["O", 0.8921, 0.2303, 0.7658], ["N", 0.9989, 0.505, 0.6519], ["Lu", 0.1273, 0.9053, 0.7326], ["O", 0.2728, 0.8048, 0.7227], ["Lu", 0.0007, 0.3302, 0.9335], ["O", 0.5626, 0.8538, 0.9046], ["Lu", 0.534, 0.6673, 0.877], ["Lu", 0.6479, 0.197, 0.9349], ["Lu", 0.2444, 0.0015, 0.8667], ["N", 0.0647, 0.5424, 0.8263], ["N", 0.2157, 0.8377, 0.9049], ["O", 0.9911, 0.6974, 0.8602], ["O", 0.3276, 0.1748, 0.964]]}, "definitions": "The barrier for holes is the channel's valence edge less the insulator's, and that for electrons is the insulator's conduction edge less the channel's. By our own rule, the glass's valence edge passes over one filled level for every 20 anions, which in oxides usually puts it 0.2 to 0.7 eV under the highest, and with nitrogen can put it further. Its conduction edge passes over up to as many empty levels that are spread over fewer than ten atoms.", "run_times": ["r²SCAN and HSE06 on the channel's crystal (8 atoms): 8 s on 16 vCPUs (Intel Xeon).", "melt, quench and vibrations of the glass with PET-MAD, 6 runs (102 atoms): 1,807 to 3,813 s each on 4 vCPUs (AMD EPYC).", "r²SCAN relaxation of the glass in the DFT code, 6 runs (102 atoms): 217 to 695 s each on 16 vCPUs (AMD EPYC).", "levels of the glass in the DFT code, once with HSE06 and twice with dielectric-dependent PBE0, 6 runs (102 atoms): 584 to 1,230 s each on 16 vCPUs (AMD EPYC, Intel Xeon).", "melt and quench of the insulator on the channel with PET-MAD, 10 runs (274 atoms): 590 to 1,756 s each on 16 vCPUs (AMD EPYC, Intel Xeon).", "r²SCAN relaxation of the stack in the DFT code, 10 runs (370 atoms): 278 to 887 s each on 16 vCPUs (AMD EPYC, Intel Xeon)."]}